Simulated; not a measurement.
{"formula": "CaRhZn", "space_group": "Imma", "property": "plasma frequency and Fermi velocity", "method": {"name": "r²SCAN", "program": "The DFT code and BoltzTraP2 26.3.1", "known_error": "In our tests on 28 metals, its plasma frequencies missed the measured ones by 13% in the median and were mostly too high, most of all in the magnets Fe and FeSn, at 1.7 and 2.6 times the measured."}, "notes": ["BoltzTraP2 interpolated the bands from 749 irreducible k-points. The sums over the Fermi surface are at 300 K, without spin–orbit coupling. The plasma frequency is Drude's, unscreened. All electrons are taken to have one mean free path λ, which isn't calculated. Correlations that make electrons heavier are left out."], "values": {"plasma_frequency_eV": 3.85, "rms_fermi_velocity_1e5_m_per_s": 4.66, "resistivity_times_mean_free_path_1e-16_ohm_m2": 16.7, "lowest_plasma_frequency_eV": 3.06, "highest_plasma_frequency_eV": 4.2, "resistivity_times_mean_free_path_along_best_axis_1e-16_ohm_m2": 14.5, "resistivity_times_mean_free_path_along_worst_axis_1e-16_ohm_m2": 22.8}, "structure": {"cell": {"a": 5.274, "b": 5.67, "c": 7.19}, "sites": [["Ca", "4e", 0, 0.25, 0.6344], ["Rh", "4a", 0, 0, 0], ["Zn", "4c", 0.25, 0.25, 0.25]], "relaxed_in": "r²SCAN", "starting_structure": "a calculated one, made by putting other elements into a structure from the Materials Project or the Crystallography Open Database and relaxing it with the learned potential PET-OMat"}, "ground_state": {"method": "r²SCAN", "program": "dft", "energy_above_hull_meV_per_atom": 0, "magnetic_order": "none"}, "notes_on_the_results": {"notes": ["The plasma frequency is 4.20 eV along a, 4.18 along c and 3.06 along b, with a root mean square of 3.85. On their own k-mesh, these sums have 0.47 states per eV and atom at the Fermi level.", "The resistivity times λ is 14.5 × 10⁻¹⁶ Ω m² along c, 15.1 along a and 22.8 along b, with a harmonic mean of 16.7."]}, "run_times": {"this_property": ["r²SCAN single point with band energies (6 atoms, 432 k-points, bands at 115 k-points): 15 s on 4 vCPUs (AMD EPYC).", "r²SCAN single point with band energies, 4 runs (6 atoms, 432 k-points): from 8 s (bands at 320 k-points) to 24 s (bands at 749 k-points) on 16 vCPUs (AMD EPYC), summing to 53 s.", "BoltzTraP2, band interpolation and Boltzmann transport, 3 runs (6 atoms): from 8 s (5 bands, 115 irreducible k-points) to 10 s (6 bands, 749 irreducible k-points) on 4 vCPUs (AMD EPYC), summing to 26 s.", "Together these used 17 vCPU-minutes."]}}